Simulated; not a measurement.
{"formula": "GePN3", "space_group": "P2_1", "property": "Bader charges", "method": {"name": "r²SCAN, with Bader's analysis of the density", "program": "our DFT code", "known_error": "In our tests on over 100 crystals, our DFT code's and VASP's mean charges of an element differed by 0.01 e in the median, and by about 0.3 e at most, in perchlorates, where our DFT code's match a calculation with all the electrons."}, "notes": ["Sites are numbered by element in the order of the structure's list, and are given only where an element's atoms differ by 0.05 e or more.", "A Bader charge is not an oxidation state: in a salt it's usually smaller, and in an alloy it also counts how the atoms share the space.", "Our own script averages the atoms' charges, and gives any maximum of the density on a bond between two like atoms of a non-metal or metalloid to those atoms.", "The remaining notes are on the crystal's structure and ground state.", "The gap in r²SCAN is typically 20 to 30% too narrow, by our tests."], "structure": {"cell": {"a": 5.356, "b": 4.762, "c": 5.384, "beta": 119.51}, "sites": [["Ge", "2a", 0.1813, 0, 0.1927], ["P", "2a", 0.4927, 0.511, 0.1578], ["N", "2a", 0.1746, 0.633, 0.0823], ["N", "2a", 0.2664, 0.0923, 0.5392], ["N", "2a", 0.4295, 0.1683, 0.0763]], "relaxed_in": "r²SCAN", "starting_structure": "a calculated one, made by putting other elements into a structure from the Materials Project or the Crystallography Open Database and relaxing it with the learned potential PET-OMat"}, "values": {"mean_charges_e": {"Ge": 2.23, "P": 3.62, "N": -1.95}, "charges_of_unlike_sites_e": {"N1": -1.88, "N2": -1.91, "N3": -2.07}, "mean_basin_volumes_Å3": {"Ge": 8.5, "P": 3.5, "N": 15.9}}, "ground_state": {"method": "r²SCAN", "program": "our DFT code", "energy_above_hull_meV_per_atom": 24, "magnetic_order": "none"}, "run_times": {"this_property": ["Our DFT code, r²SCAN single point with Bader charges (10 atoms, 300 k-points): 33 s on 4 vCPUs (AMD EPYC)."]}}